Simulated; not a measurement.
{"formula": "Zr2Cu2Ga", "space_group": "Immm", "property": "a calculation that gave no result", "of": {"calculation": "magnetocrystalline anisotropy", "settings": {"functional": "r2SCAN", "self-consistent": false}}, "method": {"name": "magnetocrystalline anisotropy, for the crystal as relaxed in r²SCAN", "program": "dft"}, "notes": ["The remaining notes are on the crystal's structure and ground state.", "r²SCAN can give a metal moments that are too large, or that the real one lacks, and can choose the wrong order."], "caution": "The crystal's structure or ground state is in some doubt; see the notes after the results.", "structure": {"cell": {"a": 3.969, "b": 5.283, "c": 8.018}, "sites": [["Zr", "4i", 0, 0, 0.2989], ["Cu", "4g", 0, 0.2717, 0], ["Ga", "2b", 0, 0.5, 0.5]], "relaxed_in": "r²SCAN", "starting_structure": "a calculated one from the Alexandria database"}, "ground_state": {"method": "r²SCAN", "program": "dft", "energy_above_hull_meV_per_atom": 85, "magnetic_order": "ferromagnetic", "kind_of_order_is_decided_in_this_method": false}, "notes_on_the_results": {"notes": ["The anisotropy is not settled, since the spins' response to spin–orbit coupling could not be solved.", "The remaining notes are on the crystal's structure and ground state.", "The magnetic order is undecided, since the lowest states are too close to rank with confidence."]}, "run_times": {"this_calculation": ["r²SCAN single point with force-theorem magnetic anisotropy, stopped by an error (5 atoms, 600 k-points, spin-polarised): 32 s on 16 vCPUs (Intel Xeon)."]}}